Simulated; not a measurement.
{"formula": "Mg2Fe12P7", "space_group": "Pm", "property": "magnetic ground state among collinear orders", "method": {"name": "r²SCAN", "program": "dft", "known_error": "On metals of V to Ni other than oxides and halides in our tests, it told rightly whether a magnet has a net moment or is an antiferromagnet in 82 of 96, made strong magnets' net moments 14% too large on average, and gave moments to 13 of 22 that have no magnetic order. Its competing phases and elements may have used any of our builds. Put on one zero, their energies agreed within 0.13 meV per atom in nine of ten, but about one magnetic run in fifty ended in another state."}, "notes": ["The moments are spins alone, and a site's is that within a sphere whose radius is about 0.4 of its atom's shortest bond.", "A label such as Fe2 counts that element's sites, in the structure's order.", "Moments that are too large can reverse the polarisation's sign, as they do in iron.", "r²SCAN puts the magnetic metals Cr, Fe and Co too low in energy beside many of their compounds, so one that has been made can seem unstable, most of all where that element is among its competing phases.", "In our tests r²SCAN made most magnetic metals' net moments too large, a few by over half. A weak moment can be several times too large, and even a large one may not be real."], "caution": "Some of these results are doubtful; see the notes after them.", "structure": {"cell": {"a": 9.285, "b": 3.414, "c": 9.372, "beta": 119.25}, "sites": [["Mg", "1a", 0, 0, 0], ["Mg", "1b", 0.3407, 0.5, 0.6671], ["Fe", "1a", 0.1012, 0, 0.7075], ["Fe", "1a", 0.2953, 0, 0.3821], ["Fe", "1a", 0.41, 0, 0.1731], ["Fe", "1a", 0.6114, 0, 0.8941], ["Fe", "1a", 0.7895, 0, 0.6041], ["Fe", "1a", 0.8314, 0, 0.2165], ["Fe", "1b", 0.0577, 0.5, 0.2787], ["Fe", "1b", 0.2296, 0.5, 0.942], ["Fe", "1b", 0.5322, 0.5, 0.4226], ["Fe", "1b", 0.5714, 0.5, 0.1126], ["Fe", "1b", 0.7155, 0.5, 0.7665], ["Fe", "1b", 0.9052, 0.5, 0.4771], ["P", "1a", 0.0917, 0, 0.4594], ["P", "1a", 0.3813, 0, 0.9181], ["P", "1a", 0.5416, 0, 0.6169], ["P", "1a", 0.6767, 0, 0.3355], ["P", "1b", 0.2551, 0.5, 0.1953], ["P", "1b", 0.7919, 0.5, 0.0411], ["P", "1b", 0.9581, 0.5, 0.7587]], "relaxed_in": "r²SCAN", "starting_structure": "a calculated one from the Alexandria database"}, "values": {"magnetic_order": "ferrimagnetic", "kind_of_order_is_decided_in_this_method": true, "net_moment_μB_per_formula_unit": 0.19, "magnetisation_T": 0.009, "site_moments_μB": {"Fe2": -2.33, "Fe4": 2.02, "Fe1": 2.5, "Fe6": -1.97, "Fe5": 2.13, "Fe3": -1.49, "Fe11": 2.22, "Fe8": 1.92, "Fe7": -2.28, "Fe10": -2.71, "Fe12": 2.9, "Fe9": -2.74, "P7": -0.04}, "spin_polarisation_at_fermi_level_percent": -17, "list_of_orders": [{"order": "the ground state's order (spins opposed in none of the Fe–Fe pairs at 2.56 Å, 1/3 at 2.58 Å, 1/3 at 2.64 Å, none at 2.66 Å and 2/3 at 2.68 Å)", "energy_meV_per_magnetic_atom": -67}, {"order": "spins opposed in 1/3 of the Fe–Fe pairs at 2.56 Å, none at 2.58 Å, 1/3 at 2.64 Å, 1/3 at 2.66 Å and 1/3 at 2.68 Å", "energy_meV_per_magnetic_atom": -41}, {"order": "spins opposed in none of the Fe–Fe pairs at 2.56 Å, all at 2.58 Å, all at 2.64 Å, none at 2.66 Å and none at 2.68 Å", "energy_meV_per_magnetic_atom": -24}, {"order": "spins opposed in none of the Fe–Fe pairs at 2.56 Å, none at 2.58 Å, none at 2.64 Å, all at 2.66 Å and all at 2.68 Å", "energy_meV_per_magnetic_atom": -5.5}, {"order": "parallel spins", "energy_meV_per_magnetic_atom": 0}, {"order": "spins opposed in all of the Fe–Fe pairs at 2.56 Å, none at 2.58 Å, all at 2.64 Å, all at 2.66 Å and all at 2.68 Å", "energy_meV_per_magnetic_atom": 0.2}]}, "ground_state": {"method": "r²SCAN", "program": "dft", "energy_above_hull_meV_per_atom": 34}, "notes_on_the_results": {"notes": ["By their coarse meshes of k-points, the list's energies can be several meV off.", "The polarisation is averaged over about 0.1 eV, and is negative since it favours the minority spin.", "The crystal's relaxation began in space group P-6 with 21 atoms in the primitive cell, and didn't keep that symmetry.", "Spins are parallel out to 2.59 Å, and opposed in all of the Fe3–Fe8 pairs at 2.62 Å and in none of the Fe2–Fe3 pairs at 2.65 Å.", "This is the lowest state found from 102 collinear starts. The list's distances and energies, per Fe, are from rougher runs with fewer k-points, on one structure from earlier in the search, far from the final one. With the two compared states relaxed and with the full k-points, this state lies 49 meV per Fe below parallel spins. The list leaves out further states, from −3.2 up.", "By our own fit to the orders' energies, the couplings compete. So a non-collinear order, which this search leaves out, is likely to be lower."]}}